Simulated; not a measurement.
{"formula": "ZrAs2O7", "space_group": "Pnnm", "property": "relaxed structure and formation energy", "method": {"name": "r²SCAN", "program": "dft", "known_error": "On oxides and halides in our tests, it missed measured formation enthalpies by 0.07 eV per atom and volumes by 1% on average. Its competing phases and elements may have used any of our builds. Put on one zero, their energies agreed within 0.13 meV per atom in nine of ten, but about one magnetic run in fifty ended in another state."}, "notes": ["A learned potential took the relaxation's first steps, and DFT finished it. No distortion of lower symmetry was looked for, except any that an order of spins or orbitals brings, so the crystal may be unstable against one.", "The hull is built from a list of measured and predicted phases of these elements, in the same method. Most of those were relaxed by a learned potential and then loosely by DFT, which in a few left the potential's cell as it was.", "In our tests the cohesive energies of 22 transition metals missed by 0.4 eV per atom on average, and a compound carries its elements' errors in proportion.", "A label such as O1 counts that element's sites, in the structure's order.", "The formation energy is relative to ω-Zr (lower in r²SCAN than its usual form), black As (not its usual form) and O₂ molecules.", "The gap in r²SCAN is typically 20 to 30% too narrow, by our tests."], "caution": "Some of these results are doubtful; see the notes after them.", "structure": {"cell": {"a": 7.122, "b": 8.847, "c": 5.67}, "sites": [["Zr", "2a", 0, 0, 0], ["As", "4g", 0.1967, 0.3882, 0], ["O", "2c", 0, 0.5, 0], ["O", "4g", 0.1238, 0.2108, 0], ["O", "8h", 0.1868, 0.9297, 0.2563]], "relaxed_in": "r²SCAN", "before_relaxation": {"source": "a guess, made by putting other elements into another crystal's structure, and relaxing or resizing it with learned potentials", "space_group": "Pnnm", "cell": {"a": 7.105, "b": 8.856, "c": 5.681}, "sites": [["Zr", "2a", 0, 0, 0], ["As", "4g", 0.197, 0.388, 0], ["O", "2c", 0, 0.5, 0], ["O", "4g", 0.1237, 0.2109, 0], ["O", "8h", 0.1865, 0.93, 0.2565]]}}, "values": {"formation_energy_eV_per_atom": -2.01, "energy_above_hull_meV_per_atom": 42, "cohesive_energy_eV_per_atom": 5.14, "band_gap_eV": 4.32, "gap_is_direct": true, "least_direct_gap_eV": 4.32, "density_g_per_cm3": 3.28, "volume_Å3_per_atom": 17.86, "magnetic_order": "none", "dimensions_of_bonding": 3, "is_polar": false, "nearest_neighbours_Å": {"As–O": 1.65, "Zr–O": 2.06}, "neighbours": {"Zr": "6 O (2 at 2.06 and 4 at 2.07 Å) [ZrO₆ octahedron]", "As": "4 O (3 at 1.65 and 1 at 1.71 Å) [AsO₄ tetrahedron, angles 106 to 113°]", "O1": "2 As at 1.71 Å (180° apart)", "O2": "1 As at 1.65 Å and 1 Zr at 2.06 Å (As–O–Zr 173°)", "O3": "1 As at 1.65 Å and 1 Zr at 2.07 Å (As–O–Zr 168°)"}, "lowest_mixture_of_other_formulas": [{"formula": "Zr2O(AsO4)2", "space_group": "C2/m", "share_of_atoms": 0.65, "formation_energy_eV_per_atom": -2.461, "structure_is_by_analogy": true}, {"formula": "As2O5", "space_group": "P2_12_12_1", "share_of_atoms": 0.35, "formation_energy_eV_per_atom": -1.209, "structure_is_from": "the Materials Project"}], "energy_above_that_mixture_meV_per_atom": 12}, "notes_on_the_results": {"notes": ["Through its 6 O, Zr shares corners with 6 As. Through its 4 O, As shares corners with 3 Zr and 1 As (As–O–As 180°).", "The crystal lies 42 meV per atom above another structure of this formula, one built by analogy with a form of TiAs₂O₇, in space group P2_1/c. That structure has a formation energy of −2.053 eV per atom and 16.0 Å³ per atom, and is listed with 40 atoms in its primitive cell. On its own mesh of k-points, that structure's gap is 4.9 eV in r²SCAN.", "The relaxed crystal is itself among the listed phases, one built by analogy with a form of ZrP₂O₇.", "No moments survive from a start with parallel spins.", "The band gap is direct, at Γ."]}, "run_times": {"relaxation_and_ground_state": ["The learned potential PET-MAD, first guess at the structure, which DFT may not use (20 atoms): 11 s on 4 vCPUs (AMD EPYC).", "r²SCAN single point, 2 runs (20 atoms): 18 s (24 k-points, spin-polarised) and 22 s (120 k-points) on 4 vCPUs (AMD EPYC).", "r²SCAN relaxation (20 atoms, 24 k-points, 4 steps): 18 s on 4 vCPUs (AMD EPYC).", "r²SCAN single point with band energies (20 atoms, 24 k-points, bands at 52 k-points): 9 s on 16 vCPUs (AMD EPYC).", "r²SCAN single point with band energies (20 atoms, 24 k-points, bands at 4 k-points): 10 s on 4 vCPUs (AMD EPYC).", "Together these used 7.7 vCPU-minutes."]}}